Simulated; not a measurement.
{"series": "Permittivity and gap: rutile TiO₂ with 2 Y for Ti and 1 O vacancy in 8 formula units, in the lowest arrangement found, as a (hkl) film clamped to the lattice of IrO₂", "what_changes": "the film's plane", "about": "These values are gathered from the members' own records, and the series may have further members that aren't given here. A pair of members is compared in the methods that have both. The methods disagree on it if two put it in opposite orders, each by more than any stated margin, and it's otherwise too close to tell if one is within that margin. Signs are counted likewise. A percentage is null where the mean size is within the margin. Agreement between methods doesn't show that they're right.", "quantities": [{"quantity": "1000 over the static permittivity normal to the film", "methods_and_checks": ["DFT in VASP at 0 K, in small ordered cells, from structures that the learned potential PET-MAD proposed. Each functional has its own relaxations. A ferroelectric cell's permittivity is that of one frozen domain. So a dopant or strain that makes it more polar can lower it here, and yet raise it at room temperature, by bringing the Curie point nearer. No such permittivity has a check against measurements. Of the checks against measurements that bear on such cells, r²SCAN+rVV10 passed 1 and missed 4, as the members' records say. It missed the check of changes with doping and alloying. A doped cell is one arrangement in one shape of cell, either of which can decide the sign of a change. Undoped rutile TiO₂ is much too soft here. Its permittivity in r²SCAN+rVV10 is about 270 along a and 440 along c, against a measured 90 and 167 at room temperature, and 115 and 251 at 4 K (Samara and Peercy). So it probably turns polar too readily with strain or dopants. In PBEsol even the stress-free crystal distorts, by its vibration at (½, ½, ¼), which the real one doesn't."], "members": [{"member": "(101)", "note": "As the cell repeats, its added Y atoms form endless sheets of sites under 4.7 Å apart. By formal charges, its ions' shifts give a polarisation in µC/cm² of 30.1 in r²SCAN+rVV10, 30.5 in PBEsol and 30.9 in the LDA. Since the film keeps the shear of its dopants' order, lengths in its plane differ by up to 4.5% in r²SCAN+rVV10 from those of an unsheared film on that electrode, whose permittivity could differ by tens of percent. Its own record lists a doubt.", "r²SCAN+rVV10": 21.9, "PBEsol": 19.7, "LDA": 22.7}, {"member": "(110)", "note": "As the cell repeats, its added Y atoms form endless sheets of sites under 4.7 Å apart. By formal charges, its ions' shifts give a polarisation in µC/cm² of 2.9 in r²SCAN+rVV10, 2.1 in PBEsol and 13.4 in the LDA. Since the film keeps the shear of its dopants' order, lengths in its plane differ by up to 5.3% in r²SCAN+rVV10 from those of an unsheared film on that electrode, whose permittivity could differ by tens of percent. The rutile cell ends in another form in the LDA than in r²SCAN+rVV10 and PBEsol, so their values are for different structures, in which some distances differ by about 0.8 Å or more, even at one volume. Its own record lists a doubt.", "r²SCAN+rVV10": 63.1, "PBEsol": 61.9, "LDA": 58.8}], "agreement": {"margin": 0.6, "all methods": {"on_each_member's_sign": {"agree": 2, "disagree": 0}, "on_each_pair's_order": {"agree": 1, "disagree": 0}}, "PBEsol against r²SCAN+rVV10": {"on_each_member's_sign": {"agree": 2, "disagree": 0}, "on_each_pair's_order": {"agree": 1, "disagree": 0}, "mean_difference": -1.7, "mean_absolute_difference_as_percent_of_the_mean_size": 4.0, "mean_absolute_difference_in_changes_between_members_as_percent_of_their_mean_size": 2.4}, "LDA against r²SCAN+rVV10": {"on_each_member's_sign": {"agree": 2, "disagree": 0}, "on_each_pair's_order": {"agree": 1, "disagree": 0}, "mean_difference": -1.75, "mean_absolute_difference_as_percent_of_the_mean_size": 6.0, "mean_absolute_difference_in_changes_between_members_as_percent_of_their_mean_size": 12.4}}}, {"quantity": "1000 over the mean static permittivity", "methods_and_checks": ["DFT in VASP at 0 K, in small ordered cells, from structures that the learned potential PET-MAD proposed. Each functional has its own relaxations. A ferroelectric cell's permittivity is that of one frozen domain. So a dopant or strain that makes it more polar can lower it here, and yet raise it at room temperature, by bringing the Curie point nearer. No such permittivity has a check against measurements. Of the checks against measurements that bear on such cells, r²SCAN+rVV10 passed 1 and missed 4, as the members' records say. It missed the check of changes with doping and alloying. A doped cell is one arrangement in one shape of cell, either of which can decide the sign of a change. Undoped rutile TiO₂ is much too soft here. Its permittivity in r²SCAN+rVV10 is about 270 along a and 440 along c, against a measured 90 and 167 at room temperature, and 115 and 251 at 4 K (Samara and Peercy). So it probably turns polar too readily with strain or dopants. In PBEsol even the stress-free crystal distorts, by its vibration at (½, ½, ¼), which the real one doesn't."], "members": [{"member": "(101)", "note": "As the cell repeats, its added Y atoms form endless sheets of sites under 4.7 Å apart. By formal charges, its ions' shifts give a polarisation in µC/cm² of 30.1 in r²SCAN+rVV10, 30.5 in PBEsol and 30.9 in the LDA. Since the film keeps the shear of its dopants' order, lengths in its plane differ by up to 4.5% in r²SCAN+rVV10 from those of an unsheared film on that electrode, whose permittivity could differ by tens of percent. Its own record lists a doubt.", "r²SCAN+rVV10": 25.2, "PBEsol": 23.3, "LDA": 26.6}, {"member": "(110)", "note": "As the cell repeats, its added Y atoms form endless sheets of sites under 4.7 Å apart. By formal charges, its ions' shifts give a polarisation in µC/cm² of 2.9 in r²SCAN+rVV10, 2.1 in PBEsol and 13.4 in the LDA. Since the film keeps the shear of its dopants' order, lengths in its plane differ by up to 5.3% in r²SCAN+rVV10 from those of an unsheared film on that electrode, whose permittivity could differ by tens of percent. The rutile cell ends in another form in the LDA than in r²SCAN+rVV10 and PBEsol, so their values are for different structures, in which some distances differ by about 0.8 Å or more, even at one volume. Its own record lists a doubt.", "r²SCAN+rVV10": 19.6, "PBEsol": 19.9, "LDA": 30.3}], "agreement": {"margin": 0.4, "all methods": {"on_each_member's_sign": {"agree": 2, "disagree": 0}, "on_each_pair's_order": {"agree": 0, "disagree": 1}}, "PBEsol against r²SCAN+rVV10": {"on_each_member's_sign": {"agree": 2, "disagree": 0}, "on_each_pair's_order": {"agree": 1, "disagree": 0}, "mean_difference": -0.8, "mean_absolute_difference_as_percent_of_the_mean_size": 4.9, "mean_absolute_difference_in_changes_between_members_as_percent_of_their_mean_size": 39.3}, "LDA against r²SCAN+rVV10": {"on_each_member's_sign": {"agree": 2, "disagree": 0}, "on_each_pair's_order": {"agree": 0, "disagree": 1}, "mean_difference": 6.05, "mean_absolute_difference_as_percent_of_the_mean_size": 27.0, "mean_absolute_difference_in_changes_between_members_as_percent_of_their_mean_size": 166.1}}}, {"quantity": "the permittivity between fields of ±1 MV/cm normal to the film", "methods_and_checks": ["DFT in VASP at 0 K, in small ordered cells, from structures that the learned potential PET-MAD proposed. Each functional has its own relaxations. Of the checks against measurements that bear on such cells, r²SCAN+rVV10 passed none and missed 1, as the members' records say. A doped cell is one arrangement in one shape of cell, either of which can decide the sign of a change."], "members": [{"member": "(101)", "note": "As the cell repeats, its added Y atoms form endless sheets of sites under 4.7 Å apart. Since the film keeps the shear of its dopants' order, lengths in its plane differ by up to 4.5% in r²SCAN+rVV10 from those of an unsheared film on that electrode, whose permittivity could differ by tens of percent. Its own record lists a doubt.", "r²SCAN+rVV10": 45.7, "PBEsol": 50.5, "LDA": 44.2}, {"member": "(110)", "note": "As the cell repeats, its added Y atoms form endless sheets of sites under 4.7 Å apart. Since the film keeps the shear of its dopants' order, lengths in its plane differ by up to 5.3% in r²SCAN+rVV10 from those of an unsheared film on that electrode, whose permittivity could differ by tens of percent. The rutile cell ends in another form in the LDA than in r²SCAN+rVV10 and PBEsol, so their values are for different structures, in which some distances differ by about 0.8 Å or more, even at one volume. Its own record lists a doubt.", "r²SCAN+rVV10": 15.9, "PBEsol": 16.1, "LDA": 17.1}], "agreement": {"margin": 1.3, "all methods": {"on_each_member's_sign": {"agree": 2, "disagree": 0}, "on_each_pair's_order": {"agree": 1, "disagree": 0}}, "PBEsol against r²SCAN+rVV10": {"on_each_member's_sign": {"agree": 2, "disagree": 0}, "on_each_pair's_order": {"agree": 1, "disagree": 0}, "mean_difference": 2.5, "mean_absolute_difference_as_percent_of_the_mean_size": 8.1, "mean_absolute_difference_in_changes_between_members_as_percent_of_their_mean_size": 15.4}, "LDA against r²SCAN+rVV10": {"on_each_member's_sign": {"agree": 2, "disagree": 0}, "on_each_pair's_order": {"agree": 1, "disagree": 0}, "mean_difference": -0.15, "mean_absolute_difference_as_percent_of_the_mean_size": 4.4, "mean_absolute_difference_in_changes_between_members_as_percent_of_their_mean_size": 9.1}}}, {"quantity": "the gap, in eV", "methods_and_checks": ["DFT in VASP at 0 K, in small ordered cells, from structures that the learned potential PET-MAD proposed. Each functional has its own relaxations, but for the hybrids and any G₀W₀, which are on the r²SCAN+rVV10 structures. Of the checks against measurements that bear on such cells, HSE06 passed 1 and missed none, as the members' records say. A doped cell is one arrangement in one shape of cell, either of which can decide the sign of a change."], "members": [{"member": "(101)", "note": "As the cell repeats, its added Y atoms form endless sheets of sites under 4.7 Å apart. Since the film keeps the shear of its dopants' order, lengths in its plane differ by up to 4.5% in r²SCAN+rVV10 from those of an unsheared film on that electrode, whose permittivity could differ by tens of percent. Its own record lists a doubt.", "r²SCAN+rVV10": 3.02, "PBEsol": 2.64, "LDA": 2.61, "HSE06": 4.24, "dielectric-dependent hybrid": 4.25}, {"member": "(110)", "note": "As the cell repeats, its added Y atoms form endless sheets of sites under 4.7 Å apart. Since the film keeps the shear of its dopants' order, lengths in its plane differ by up to 5.3% in r²SCAN+rVV10 from those of an unsheared film on that electrode, whose permittivity could differ by tens of percent. The rutile cell ends in another form in the LDA than in r²SCAN+rVV10 and PBEsol, so their values are for different structures, in which some distances differ by about 0.8 Å or more, even at one volume. Its own record lists a doubt.", "r²SCAN+rVV10": 3.08, "PBEsol": 2.68, "LDA": 2.43, "HSE06": 4.32, "dielectric-dependent hybrid": 4.37}], "agreement": {"margin": 0.02, "all methods": {"on_each_member's_sign": {"agree": 2, "disagree": 0}, "on_each_pair's_order": {"agree": 0, "disagree": 1}}, "PBEsol against r²SCAN+rVV10": {"on_each_member's_sign": {"agree": 2, "disagree": 0}, "on_each_pair's_order": {"agree": 1, "disagree": 0}, "mean_difference": -0.39, "mean_absolute_difference_as_percent_of_the_mean_size": 12.8, "mean_absolute_difference_in_changes_between_members_as_percent_of_their_mean_size": 33.3}, "LDA against r²SCAN+rVV10": {"on_each_member's_sign": {"agree": 2, "disagree": 0}, "on_each_pair's_order": {"agree": 0, "disagree": 1}, "mean_difference": -0.53, "mean_absolute_difference_as_percent_of_the_mean_size": 17.4, "mean_absolute_difference_in_changes_between_members_as_percent_of_their_mean_size": 400.0}, "HSE06 against r²SCAN+rVV10": {"on_each_member's_sign": {"agree": 2, "disagree": 0}, "on_each_pair's_order": {"agree": 1, "disagree": 0}, "mean_difference": 1.23, "mean_absolute_difference_as_percent_of_the_mean_size": 40.3, "mean_absolute_difference_in_changes_between_members_as_percent_of_their_mean_size": 33.3}, "dielectric-dependent hybrid against r²SCAN+rVV10": {"on_each_member's_sign": {"agree": 2, "disagree": 0}, "on_each_pair's_order": {"agree": 1, "disagree": 0}, "mean_difference": 1.26, "mean_absolute_difference_as_percent_of_the_mean_size": 41.3, "mean_absolute_difference_in_changes_between_members_as_percent_of_their_mean_size": 100.0}}}]}